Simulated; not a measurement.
{"formula": "RbBaCrF6", "space_group": "Imma", "property": "orbital make-up of the electronic states", "method": {"name": "r²SCAN+U (U = 1 eV on Cr), with Löwdin's projections of the states", "program": "our DFT code", "known_error": "In our tests on eleven compounds of Cr to Ni, VASP's U, which acts on other orbitals than our DFT code's, gave the d states 1 to 9 points more of the valence edge, in one made the lowest empty state another band's, and moved the d states' centre up by up to 0.4 eV and the anion's p down by up to 0.6 in the five where those were compared, while another choice of orbitals often changes a share by 10 to 60% of itself."}, "notes": ["Our DFT code projects the states on free atoms' orbitals, made orthogonal by Löwdin's method, and our own script averages over energy, so counts and shares are approximate.", "A shell's centre is the mean energy of the middle 80% of its filled states, over all its element's atoms, and its marks are the means around their 10% and 90% points. Its count includes its share of the bonds, so a formally empty shell has one too.", "What a shell has below the lowest energy that is counted, as in the 2s bands of N, O and F, is left out, so its count can be short.", "Energies are from the valence-band top, and states are counted down to −12 eV, or −17 for Rb 4p and Ba 5p. A shell may have gaps between its marks, so its centre is a mean and needn't be a level. Weight in a distant band can pull a mark far out, and the centre too.", "The U lowers the filled states of the shell that it acts on and raises the empty ones, so these figures depend on its size.", "The shares of the highest filled and the lowest empty state are means over any states that are degenerate with them. Those within 0.3 eV can differ, since a flatter band nearby can outweigh that state.", "The rest of the states lies in shells that aren't named, such as most elements' outer s, or in no orbital, as between the atoms. Most metals' empty p shells aren't projected on, so their neighbours' counts and shares take in part of that weight.", "The empty d shell of Ba is projected on for the shares, and not for the counts.", "The d shell of Ba is wide enough to take in part of the neighbours' states, so its weight in the filled states can be too high.", "These states are calculated without spin–orbit coupling, which would split Ba 5p and Rb 4p.", "The remaining notes are on the crystal's structure and ground state.", "In our tests on five chlorides and bromides, the gap in r²SCAN with a U was up to 1.5 eV too narrow. We have tested no fluoride, whose gap may be several eV too narrow.", "r²SCAN+U can choose the wrong magnetic order, or give one to a crystal that really has none."], "caution": "The crystal's structure or ground state is in some doubt; see the notes after the results.", "structure": {"cell": {"a": 7.508, "b": 8.505, "c": 10.164}, "sites": [["Rb", "4e", 0, 0.25, 0.5878], ["Ba", "4a", 0, 0, 0], ["Cr", "4c", 0.25, 0.25, 0.25], ["F", "4e", 0, 0.25, 0.1895], ["F", "4e", 0, 0.25, 0.8643], ["F", "16j", 0.2056, 0.0932, 0.378]], "relaxed_in": "r²SCAN+U (U = 1 eV on Cr)", "starting_structure": "a calculated one from the Alexandria database"}, "values": {"filled_shells": {"Rb 4p": {"electrons_per_atom": 6.0, "centre_eV": -8.64, "lower_mark_eV": -8.7, "upper_mark_eV": -8.6}, "Ba 5p": {"electrons_per_atom": 5.9, "centre_eV": -10.18, "lower_mark_eV": -10.4, "upper_mark_eV": -8.5}, "Cr 3d": {"electrons_per_atom": 3.9, "centre_eV": -2.14, "lower_mark_eV": -5.2, "upper_mark_eV": 0.0}, "F 2p": {"electrons_per_atom": 5.7, "centre_eV": -3.23, "lower_mark_eV": -5.3, "upper_mark_eV": -1.9}}, "shares_within_0.3_eV_of_the_valence_band_top_percent": {"Cr 3d": 66, "F 2p": 30, "Ba 5d": 1, "the rest": 4}, "shares_within_0.3_eV_of_the_conduction_band_bottom_percent": {"Cr 3d": 79, "F 2p": 10, "Ba 5d": 1, "the rest": 10}, "shares_of_the_highest_filled_state_percent": {"Cr 3d": 65, "F 2p": 30, "Ba 5d": 1, "the rest": 3}, "shares_of_the_lowest_empty_state_percent": {"Cr 3d": 80, "F 2p": 7, "Ba 5d": 2, "the rest": 11}, "other_spins_edge_below_the_valence_band_top_eV": 1.46, "other_spins_edge_above_the_conduction_band_bottom_eV": 1.34, "top_and_bottom_have_opposite_spins": false}, "ground_state": {"method": "r²SCAN+U", "program": "our DFT code", "energy_above_hull_meV_per_atom": 54, "magnetic_order": "ferromagnetic", "kind_of_order_is_decided_in_this_method": false}, "notes_on_the_results": {"notes": ["The highest energy at which Rb 4p holds most of the states is −8.52 eV, and the next band begins 1.75 eV above that. The highest energy at which Ba 5p holds most of the states is −9.87 eV, and the next band begins 1.10 eV above that.", "The remaining notes are on the crystal's structure and ground state.", "The magnetic order is undecided, since the lowest states are too close to rank with confidence.", "The gap depends on the order: in r²SCAN+U and on the same k-points, another state, with opposed spins and no net moment, has a gap that is 0.07 eV wider."]}, "run_times": {"this_property": ["Our DFT code, r²SCAN+U single point with density of states, 2 runs (18 atoms, 4×4×4 k-mesh, 9×9×9 k-mesh for the density of states, spin-polarised): 80 s to 1.7 min each on 16 vCPUs (Intel Xeon).", "Of these, the runs added for the analysis of the shells (methods run: r²SCAN+U) used 28 vCPU-minutes.", "Of these, the runs added for the analysis of the band edges (methods run: r²SCAN+U) used 21 vCPU-minutes.", "A calculation may also rest on runs that weren't added for it."]}}